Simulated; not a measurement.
{"material": "amorphous Ti₀.₈Zr₀.₂O₂ on Ge", "family": "amorphous insulators on silicon, germanium and other cubic channels", "design": {"channel": "Ge", "host": "Ti", "guest": "Zr", "share": 0.2, "nitrogen": 0}, "what": "one periodic stack of amorphous Ti₀.₈Zr₀.₂O₂ and Ge(001), with two interfaces", "formula": "Ti32Zr8Ge88O96", "method": "A stack is periodic, with two abrupt interfaces on Ge(001), and has no native oxide, interlayer, hydrogen or fixed charge. The insulator has just enough extra anions to take the electrons of the faces' cut bonds. The insulator was melted and quenched between the faces by the learned potential PET-MAD, with every mass set to 25 u, under restraints that keep the channel whole, its back bonds free of anions, the anions apart and the film unpolarised. Then r²SCAN relaxed it for up to about eight steps at one k-point, with the channel's inner planes held, and lined up the two sides by the potentials at their atoms. The insulator's edges are medians over 6 cells of the glass alone, which PET-MAD quenched and r²SCAN relaxed. They are from PBE0 with 1/ε∞ of exact exchange, in one snapshot of PET-MAD's zero-point and 300 K vibrations. The channel's edges are HSE06's at r²SCAN's lattice, with the valence edge raised as spin–orbit coupling raises r²SCAN's. The code is our DFT code, but for the channel's lattice and spin–orbit shift and the glass's ε∞, which are VASP's.", "check_against_measurements": {"summary": "This method failed its check, against internal photoemission from one group on 12 channels and photoemission from seven groups on silicon. Between channels, a change in the insulator's conduction edge over the channel's valence edge was 0.68 eV off (root mean square), where 0.5 was allowed and predicting no change gives 0.70. A change of insulator was 0.69 eV off for electrons, against 0.64, and 0.87 for holes, against 0.92. Without silica, both were about twice as far off as predicting no change. Against internal photoemission, the conduction edges of insulators other than silica lay 0.5 eV too low on silicon, on average, and 0.5 eV too high on germanium. Barriers for holes were 0.7 eV too high on average, and Al₂O₃'s and HfO₂'s on silicon 0.9 to 2.3 eV too high. Nine of the alloy channels weren't compared, SiGe among them. The channel's gap, which the barrier for electrons subtracts, is unchecked, as are the density, the permittivity and the bonds.", "properties": {}}, "caveats": ["The potential feels no long-range field, and it sets where the ions near the interface end up, and so the interface's dipole. Melting eight pairs again in r²SCAN moved their mean barriers by up to 0.7 eV, and the standard errors leave that out.", "A stack has a gap if r²SCAN gives it over 0.3 eV at its one k-point. The others are averaged in, and the mean is unsound if they are the majority.", "By our own rule, a cell is partly crystallised if its cations' strongest Bragg peak is over half a perfect crystal's. Glassy ones have 0.15 to 0.4 of it, and some lie between.", "The hybrid's gaps of these glasses can miss those of real films by about 2 eV either way. Silica's is 9.9 eV against a measured 8.9 (Afanas'ev and Stesmans, 2000)."], "this_stack": {"electron_barrier_ev": 1.175, "hole_barrier_ev": 2.987, "r2scan_gap_at_one_k_point_ev": 0.518}, "mean_of_all_stacks": {"electron_barrier_ev": 1.219, "hole_barrier_ev": 2.943, "percent_with_a_gap": 90.0}, "partly_crystallised": false, "strongest_bragg_peak_of_the_cations": 0.238, "mean_atom_of_the_channel_faces": {"bonds_to_insulator_anions": 2.062, "bonds_to_insulator_cations": 0.0, "bonds_along_the_face": 0.0, "share_with_under_four_bonds": 0.062}, "largest_force_left_ev_angstrom": 0.104, "quench_ps": 13.8, "structure_from_learned_potential": {"lattice_angstrom": [[11.361, 0.0, 0.0], [0.0, 11.361, 0.0], [0.0, 0.0, 30.152]], "sites_fractional": [["Ge", 0.0052, 0.0114, 0.4872], ["Ge", 0.235, 0.2047, 0.4709], ["Ge", 0.987, 0.4719, 0.4659], ["Ge", 0.2568, 0.785, 0.4789], ["Ge", 0.4945, 0.9726, 0.4838], ["Ge", 0.7763, 0.2643, 0.4695], ["Ge", 0.5022, 0.5112, 0.4589], ["Ge", 0.7261, 0.7134, 0.4765], ["Ge", 0.1322, 0.3599, 0.4238], ["Ge", 0.3851, 0.1056, 0.4244], ["Ge", 0.1112, 0.885, 0.4284], ["Ge", 0.361, 0.6397, 0.4243], ["Ge", 0.6258, 0.3656, 0.4221], ["Ge", 0.889, 0.1171, 0.426], ["Ge", 0.6318, 0.8735, 0.4281], ["Ge", 0.8744, 0.6221, 0.4251], ["Ge", 0.0002, 0.2472, 0.3763], ["Ge", 0.2474, 0.9945, 0.3778], ["Ge", 0.9997, 0.7506, 0.3795], ["Ge", 0.2479, 0.4999, 0.3785], ["Ge", 0.4959, 0.2445, 0.3773], ["Ge", 0.7526, 0.0009, 0.3795], ["Ge", 0.5004, 0.7548, 0.3784], ["Ge", 0.7493, 0.4983, 0.3772], ["Ge", 0.125, 0.125, 0.3297], ["Ge", 0.375, 0.375, 0.3297], ["Ge", 0.125, 0.625, 0.3297], ["Ge", 0.375, 0.875, 0.3297], ["Ge", 0.625, 0.125, 0.3297], ["Ge", 0.875, 0.375, 0.3297], ["Ge", 0.625, 0.625, 0.3297], ["Ge", 0.875, 0.875, 0.3297], ["Ge", 0.0, 0.0, 0.2826], ["Ge", 0.25, 0.25, 0.2826], ["Ge", 0.0, 0.5, 0.2826], ["Ge", 0.25, 0.75, 0.2826], ["Ge", 0.5, 0.0, 0.2826], ["Ge", 0.75, 0.25, 0.2826], ["Ge", 0.5, 0.5, 0.2826], ["Ge", 0.75, 0.75, 0.2826], ["Ge", 0.125, 0.375, 0.2355], ["Ge", 0.375, 0.125, 0.2355], ["Ge", 0.125, 0.875, 0.2355], ["Ge", 0.375, 0.625, 0.2355], ["Ge", 0.625, 0.375, 0.2355], ["Ge", 0.875, 0.125, 0.2355], ["Ge", 0.625, 0.875, 0.2355], ["Ge", 0.875, 0.625, 0.2355], ["Ge", 0.0, 0.25, 0.1884], ["Ge", 0.25, 0.0, 0.1884], ["Ge", 0.0, 0.75, 0.1884], ["Ge", 0.25, 0.5, 0.1884], ["Ge", 0.5, 0.25, 0.1884], ["Ge", 0.75, 0.0, 0.1884], ["Ge", 0.5, 0.75, 0.1884], ["Ge", 0.75, 0.5, 0.1884], ["Ge", 0.125, 0.125, 0.1413], ["Ge", 0.375, 0.375, 0.1413], ["Ge", 0.125, 0.625, 0.1413], ["Ge", 0.375, 0.875, 0.1413], ["Ge", 0.625, 0.125, 0.1413], ["Ge", 0.875, 0.375, 0.1413], ["Ge", 0.625, 0.625, 0.1413], ["Ge", 0.875, 0.875, 0.1413], ["Ge", 0.0075, 0.9933, 0.0928], ["Ge", 0.2537, 0.2501, 0.0924], ["Ge", 0.0048, 0.5024, 0.0904], ["Ge", 0.2537, 0.7474, 0.089], ["Ge", 0.5014, 0.9991, 0.0928], ["Ge", 0.75, 0.2506, 0.0928], ["Ge", 0.5073, 0.4961, 0.0922], ["Ge", 0.7586, 0.7452, 0.0961], ["Ge", 0.138, 0.3821, 0.0426], ["Ge", 0.3921, 0.1355, 0.0445], ["Ge", 0.1344, 0.8782, 0.0391], ["Ge", 0.3929, 0.6249, 0.0422], ["Ge", 0.6327, 0.3738, 0.0417], ["Ge", 0.8817, 0.125, 0.0498], ["Ge", 0.6386, 0.8716, 0.0512], ["Ge", 0.8848, 0.6382, 0.044], ["Ge", 0.0111, 0.2401, 0.0025], ["Ge", 0.2364, 0.0419, 0.9973], ["Ge", 0.9899, 0.7758, 0.9882], ["Ge", 0.308, 0.4651, 0.9958], ["Ge", 0.5183, 0.2509, 0.9836], ["Ge", 0.7803, 0.9771, 0.004], ["Ge", 0.5414, 0.7428, 0.9982], ["Ge", 0.7422, 0.5314, 0.9983], ["O", 0.7092, 0.0226, 0.9541], ["O", 0.584, 0.554, 0.7437], ["O", 0.7359, 0.5092, 0.6241], ["O", 0.5905, 0.6516, 0.6582], ["Ti", 0.5926, 0.2325, 0.6556], ["O", 0.0731, 0.5255, 0.5106], ["Zr", 0.2306, 0.7184, 0.5992], ["O", 0.0484, 0.9005, 0.7523], ["O", 0.7792, 0.3898, 0.8821], ["O", 0.2787, 0.0301, 0.9408], ["Ti", 0.2919, 0.5151, 0.8024], ["O", 0.2226, 0.1663, 0.7346], ["O", 0.8805, 0.7579, 0.7867], ["O", 0.4208, 0.4596, 0.5044], ["Ti", 0.9875, 0.6971, 0.8785], ["Zr", 0.0579, 0.9623, 0.6817], ["Ti", 0.2382, 0.1606, 0.796], ["O", 0.7821, 0.6235, 0.7108], ["Ti", 0.6504, 0.5194, 0.6883], ["O", 0.1225, 0.1151, 0.6551], ["O", 0.9993, 0.3094, 0.8631], ["O", 0.9982, 0.0735, 0.8987], ["Ti", 0.9845, 0.6915, 0.6538], ["O", 0.9396, 0.1635, 0.5636], ["O", 0.0121, 0.3809, 0.7431], ["Ti", 0.8077, 0.8925, 0.6342], ["O", 0.1116, 0.8019, 0.6462], ["Ti", 0.0857, 0.7247, 0.7705], ["O", 0.927, 0.2763, 0.9551], ["O", 0.8756, 0.3768, 0.4872], ["O", 0.887, 0.8924, 0.9712], ["O", 0.9584, 0.5213, 0.662], ["Ti", 0.6522, 0.279, 0.8857], ["O", 0.3676, 0.4313, 0.8514], ["O", 0.1532, 0.3422, 0.5778], ["O", 0.0391, 0.721, 0.9367], ["O", 0.2586, 0.9596, 0.6836], ["O", 0.1783, 0.3045, 0.8071], ["O", 0.6712, 0.7879, 0.7602], ["O", 0.0615, 0.107, 0.811], ["O", 0.7928, 0.4062, 0.6968], ["Ti", 0.9262, 0.4064, 0.9191], ["Zr", 0.835, 0.0008, 0.8941], ["O", 0.347, 0.9583, 0.7799], ["O", 0.4295, 0.9243, 0.611], ["Ti", 0.3488, 0.131, 0.9025], ["O", 0.5648, 0.8798, 0.5255], ["O", 0.5322, 0.5838, 0.5714], ["O", 0.5255, 0.1219, 0.6124], ["O", 0.693, 0.6349, 0.8353], ["Ti", 0.5276, 0.6848, 0.7699], ["O", 0.2503, 0.0943, 0.8534], ["Ti", 0.6618, 0.9975, 0.7262], ["O", 0.0805, 0.7433, 0.8321], ["O", 0.6177, 0.313, 0.9431], ["O", 0.8639, 0.7953, 0.8793], ["O", 0.8551, 0.9769, 0.8285], ["Ti", 0.0886, 0.487, 0.5686], ["Zr", 0.733, 0.8104, 0.8274], ["O", 0.2272, 0.258, 0.9038], ["O", 0.6608, 0.1382, 0.6965], ["O", 0.8602, 0.4791, 0.7872], ["O", 0.3955, 0.2049, 0.7869], ["O", 0.0797, 0.4437, 0.9299], ["Ti", 0.5056, 0.7953, 0.6566], ["Ti", 0.8619, 0.4041, 0.6307], ["Ti", 0.2218, 0.4272, 0.9018], ["Ti", 0.4637, 0.3336, 0.8209], ["O", 0.8418, 0.506, 0.9548], ["O", 0.6234, 0.8207, 0.6068], ["O", 0.3177, 0.2429, 0.5178], ["Ti", 0.4162, 0.4821, 0.5637], ["O", 0.7645, 0.7059, 0.5323], ["O", 0.2885, 0.1241, 0.5996], ["O", 0.378, 0.4118, 0.7651], ["O", 0.4545, 0.0059, 0.8763], ["O", 0.2947, 0.5231, 0.9417], ["Ti", 0.7567, 0.4918, 0.8337], ["O", 0.81, 0.9736, 0.7458], ["O", 0.6123, 0.6076, 0.4778], ["O", 0.3839, 0.3336, 0.9783], ["O", 0.2702, 0.5503, 0.5778], ["O", 0.4557, 0.7562, 0.7227], ["O", 0.234, 0.7749, 0.5368], ["Ti", 0.4781, 0.9584, 0.8167], ["Ti", 0.3815, 0.0444, 0.6513], ["Ti", 0.5648, 0.9742, 0.9238], ["O", 0.1224, 0.121, 0.4986], ["O", 0.7232, 0.2051, 0.5203], ["O", 0.6398, 0.6367, 0.9752], ["Ti", 0.7861, 0.1597, 0.5735], ["O", 0.7358, 0.1482, 0.8815], ["Zr", 0.0768, 0.2523, 0.7025], ["O", 0.9322, 0.993, 0.6323], ["O", 0.6978, 0.8844, 0.6808], ["O", 0.9315, 0.5449, 0.8629], ["O", 0.9889, 0.2868, 0.6446], ["Ti", 0.9559, 0.0126, 0.7775], ["O", 0.5317, 0.8111, 0.8198], ["O", 0.3903, 0.6344, 0.7988], ["O", 0.4269, 0.1896, 0.6822], ["O", 0.74, 0.2636, 0.6182], ["O", 0.4849, 0.2379, 0.8698], ["O", 0.4786, 0.9513, 0.6915], ["O", 0.3544, 0.9068, 0.4758], ["O", 0.5141, 0.8475, 0.9545], ["O", 0.1415, 0.5609, 0.7772], ["Zr", 0.6862, 0.6546, 0.59], ["O", 0.9886, 0.1042, 0.7252], ["Ti", 0.5656, 0.9635, 0.5773], ["O", 0.3691, 0.7273, 0.6407], ["Ti", 0.3428, 0.2843, 0.7226], ["O", 0.7303, 0.0092, 0.5882], ["O", 0.6212, 0.3822, 0.8264], ["O", 0.9137, 0.8348, 0.6841], ["Ti", 0.4017, 0.193, 0.5652], ["O", 0.0735, 0.6271, 0.6029], ["O", 0.996, 0.6625, 0.7213], ["O", 0.4886, 0.1207, 0.9473], ["O", 0.5895, 0.0205, 0.7815], ["O", 0.4885, 0.0762, 0.5314], ["Ti", 0.0893, 0.1721, 0.8698], ["Ti", 0.8192, 0.7726, 0.7323], ["O", 0.451, 0.3362, 0.5867], ["Zr", 0.0352, 0.4313, 0.8128], ["O", 0.9346, 0.4393, 0.5796], ["Ti", 0.9015, 0.501, 0.7219], ["O", 0.1678, 0.5074, 0.8529], ["O", 0.1129, 0.1321, 0.9851], ["O", 0.6681, 0.9143, 0.8804], ["O", 0.2324, 0.3491, 0.6907], ["Ti", 0.3339, 0.8733, 0.7289], ["O", 0.5651, 0.3815, 0.675], ["Zr", 0.0905, 0.1916, 0.597], ["O", 0.2225, 0.7673, 0.7434], ["O", 0.8512, 0.7376, 0.6172]]}, "structure_after_r2scan": {"lattice_angstrom": [[11.361, 0.0, 0.0], [0.0, 11.361, 0.0], [0.0, 0.0, 30.152]], "sites_fractional": [["Ge", 0.9986, 0.0084, 0.4882], ["Ge", 0.2246, 0.2083, 0.4721], ["Ge", 0.9794, 0.4718, 0.467], ["Ge", 0.2494, 0.7861, 0.4794], ["Ge", 0.4858, 0.9796, 0.4848], ["Ge", 0.7708, 0.2646, 0.4703], ["Ge", 0.4972, 0.5129, 0.4602], ["Ge", 0.7178, 0.7143, 0.4779], ["Ge", 0.1262, 0.3628, 0.4239], ["Ge", 0.3774, 0.1136, 0.425], ["Ge", 0.1061, 0.8869, 0.428], ["Ge", 0.3569, 0.6393, 0.4245], ["Ge", 0.6214, 0.3672, 0.4232], ["Ge", 0.884, 0.116, 0.427], ["Ge", 0.6258, 0.8765, 0.4282], ["Ge", 0.8695, 0.6243, 0.4255], ["Ge", 0.9966, 0.2448, 0.3772], ["Ge", 0.2463, 0.9937, 0.3788], ["Ge", 0.9987, 0.7498, 0.3791], ["Ge", 0.2464, 0.499, 0.3782], ["Ge", 0.4956, 0.2442, 0.3773], ["Ge", 0.7507, 0.0004, 0.3792], ["Ge", 0.4977, 0.7544, 0.3792], ["Ge", 0.7471, 0.4977, 0.3778], ["Ge", 0.125, 0.125, 0.3297], ["Ge", 0.375, 0.375, 0.3297], ["Ge", 0.125, 0.625, 0.3297], ["Ge", 0.375, 0.875, 0.3297], ["Ge", 0.625, 0.125, 0.3297], ["Ge", 0.875, 0.375, 0.3297], ["Ge", 0.625, 0.625, 0.3297], ["Ge", 0.875, 0.875, 0.3297], ["Ge", 0.0, 0.0, 0.2826], ["Ge", 0.25, 0.25, 0.2826], ["Ge", 0.0, 0.5, 0.2826], ["Ge", 0.25, 0.75, 0.2826], ["Ge", 0.5, 0.0, 0.2826], ["Ge", 0.75, 0.25, 0.2826], ["Ge", 0.5, 0.5, 0.2826], ["Ge", 0.75, 0.75, 0.2826], ["Ge", 0.125, 0.375, 0.2355], ["Ge", 0.375, 0.125, 0.2355], ["Ge", 0.125, 0.875, 0.2355], ["Ge", 0.375, 0.625, 0.2355], ["Ge", 0.625, 0.375, 0.2355], ["Ge", 0.875, 0.125, 0.2355], ["Ge", 0.625, 0.875, 0.2355], ["Ge", 0.875, 0.625, 0.2355], ["Ge", 0.0, 0.25, 0.1884], ["Ge", 0.25, 0.0, 0.1884], ["Ge", 0.0, 0.75, 0.1884], ["Ge", 0.25, 0.5, 0.1884], ["Ge", 0.5, 0.25, 0.1884], ["Ge", 0.75, 0.0, 0.1884], ["Ge", 0.5, 0.75, 0.1884], ["Ge", 0.75, 0.5, 0.1884], ["Ge", 0.125, 0.125, 0.1413], ["Ge", 0.375, 0.375, 0.1413], ["Ge", 0.125, 0.625, 0.1413], ["Ge", 0.375, 0.875, 0.1413], ["Ge", 0.625, 0.125, 0.1413], ["Ge", 0.875, 0.375, 0.1413], ["Ge", 0.625, 0.625, 0.1413], ["Ge", 0.875, 0.875, 0.1413], ["Ge", 0.0036, 0.9951, 0.0933], ["Ge", 0.2512, 0.2517, 0.0927], ["Ge", 0.0021, 0.5043, 0.0916], ["Ge", 0.2501, 0.7491, 0.0902], ["Ge", 0.4973, 0.0014, 0.0939], ["Ge", 0.7459, 0.2536, 0.094], ["Ge", 0.5045, 0.4977, 0.0927], ["Ge", 0.756, 0.7475, 0.0968], ["Ge", 0.131, 0.3827, 0.0433], ["Ge", 0.3856, 0.134, 0.0449], ["Ge", 0.1284, 0.8775, 0.0401], ["Ge", 0.3857, 0.6259, 0.0435], ["Ge", 0.627, 0.3737, 0.0423], ["Ge", 0.8736, 0.126, 0.051], ["Ge", 0.6321, 0.8729, 0.0526], ["Ge", 0.8802, 0.6385, 0.0452], ["Ge", 0.0033, 0.2409, 0.0048], ["Ge", 0.2267, 0.0426, 0.0002], ["Ge", 0.9802, 0.7784, 0.991], ["Ge", 0.2972, 0.4685, 0.9977], ["Ge", 0.5058, 0.2524, 0.987], ["Ge", 0.7712, 0.9791, 0.006], ["Ge", 0.5339, 0.7435, 0.0009], ["Ge", 0.7343, 0.534, 0.0016], ["O", 0.6983, 0.0204, 0.9558], ["O", 0.5683, 0.5575, 0.7449], ["O", 0.7217, 0.5141, 0.6261], ["O", 0.5757, 0.6563, 0.6596], ["Ti", 0.5802, 0.2356, 0.6578], ["O", 0.0606, 0.5273, 0.5126], ["Zr", 0.2166, 0.7241, 0.6001], ["O", 0.0299, 0.9019, 0.7537], ["O", 0.7647, 0.3899, 0.8839], ["O", 0.2673, 0.0292, 0.9432], ["Ti", 0.2773, 0.5181, 0.8046], ["O", 0.2066, 0.1678, 0.7368], ["O", 0.8673, 0.7588, 0.79], ["O", 0.4128, 0.4606, 0.5051], ["Ti", 0.9713, 0.699, 0.8813], ["Zr", 0.0424, 0.963, 0.684], ["Ti", 0.2244, 0.1594, 0.7985], ["O", 0.7669, 0.626, 0.7131], ["Ti", 0.6367, 0.5243, 0.6896], ["O", 0.1038, 0.1173, 0.6583], ["O", 0.9837, 0.3101, 0.865], ["O", 0.9831, 0.0757, 0.9008], ["Ti", 0.9687, 0.6943, 0.6558], ["O", 0.9298, 0.1651, 0.5666], ["O", 0.9965, 0.3842, 0.7458], ["Ti", 0.7916, 0.8947, 0.6361], ["O", 0.0956, 0.8064, 0.6481], ["Ti", 0.07, 0.7274, 0.7738], ["O", 0.9164, 0.2763, 0.9577], ["O", 0.8702, 0.376, 0.4886], ["O", 0.8786, 0.8951, 0.9745], ["O", 0.9433, 0.5256, 0.6644], ["Ti", 0.6369, 0.2801, 0.888], ["O", 0.3535, 0.4338, 0.8531], ["O", 0.1403, 0.3485, 0.5815], ["O", 0.0243, 0.7208, 0.9392], ["O", 0.2437, 0.9636, 0.6861], ["O", 0.161, 0.3018, 0.8099], ["O", 0.6577, 0.7857, 0.7627], ["O", 0.0478, 0.1034, 0.8135], ["O", 0.7788, 0.4098, 0.6988], ["Ti", 0.9122, 0.4057, 0.9214], ["Zr", 0.8209, 0.0017, 0.8962], ["O", 0.3334, 0.9622, 0.7821], ["O", 0.4175, 0.9311, 0.6131], ["Ti", 0.3354, 0.1305, 0.9052], ["O", 0.5605, 0.8902, 0.5265], ["O", 0.5173, 0.5878, 0.5724], ["O", 0.5105, 0.1288, 0.6143], ["O", 0.6818, 0.6376, 0.8399], ["Ti", 0.5114, 0.6883, 0.7708], ["O", 0.2357, 0.0943, 0.8558], ["Ti", 0.6453, 0.9985, 0.7275], ["O", 0.066, 0.7457, 0.8351], ["O", 0.6033, 0.3129, 0.945], ["O", 0.8498, 0.8002, 0.8822], ["O", 0.8381, 0.978, 0.83], ["Ti", 0.0753, 0.4917, 0.5707], ["Zr", 0.7173, 0.8124, 0.8298], ["O", 0.214, 0.2579, 0.9063], ["O", 0.647, 0.1407, 0.699], ["O", 0.8457, 0.4837, 0.7899], ["O", 0.3798, 0.2068, 0.789], ["O", 0.0664, 0.4435, 0.9324], ["Ti", 0.4921, 0.8008, 0.6577], ["Ti", 0.8469, 0.4081, 0.6327], ["Ti", 0.2071, 0.4276, 0.9042], ["Ti", 0.4491, 0.3353, 0.823], ["O", 0.8291, 0.5049, 0.9568], ["O", 0.6085, 0.8244, 0.6074], ["O", 0.3003, 0.249, 0.5206], ["Ti", 0.4016, 0.4861, 0.5639], ["O", 0.7531, 0.7098, 0.5342], ["O", 0.2735, 0.1303, 0.6031], ["O", 0.3601, 0.4137, 0.767], ["O", 0.4402, 0.0068, 0.8785], ["O", 0.2819, 0.5239, 0.9432], ["Ti", 0.7414, 0.4935, 0.8363], ["O", 0.7931, 0.9687, 0.747], ["O", 0.6074, 0.6061, 0.4806], ["O", 0.373, 0.3376, 0.9807], ["O", 0.2571, 0.5573, 0.5786], ["O", 0.4407, 0.761, 0.7241], ["O", 0.2221, 0.7804, 0.5377], ["Ti", 0.4643, 0.9578, 0.8193], ["Ti", 0.367, 0.0496, 0.6537], ["Ti", 0.5512, 0.9747, 0.9264], ["O", 0.1153, 0.1194, 0.4978], ["O", 0.716, 0.2078, 0.5217], ["O", 0.6313, 0.6374, 0.9781], ["Ti", 0.7756, 0.1636, 0.5752], ["O", 0.7195, 0.1483, 0.884], ["Zr", 0.0596, 0.2537, 0.7055], ["O", 0.9156, 0.9947, 0.6349], ["O", 0.6785, 0.8868, 0.6817], ["O", 0.9176, 0.5461, 0.8658], ["O", 0.9748, 0.2922, 0.6474], ["Ti", 0.9391, 0.0142, 0.7796], ["O", 0.5162, 0.8103, 0.822], ["O", 0.3753, 0.6374, 0.8004], ["O", 0.4123, 0.1935, 0.6844], ["O", 0.7278, 0.2667, 0.6202], ["O", 0.4701, 0.2396, 0.8717], ["O", 0.4638, 0.9563, 0.6937], ["O", 0.3559, 0.8983, 0.4754], ["O", 0.502, 0.8484, 0.9574], ["O", 0.1265, 0.5642, 0.7799], ["Zr", 0.671, 0.6581, 0.5908], ["O", 0.9691, 0.1068, 0.7283], ["Ti", 0.5526, 0.9708, 0.5787], ["O", 0.3543, 0.7348, 0.6421], ["Ti", 0.3253, 0.2861, 0.7249], ["O", 0.7153, 0.0157, 0.5911], ["O", 0.6054, 0.3859, 0.8283], ["O", 0.8967, 0.8357, 0.6859], ["Ti", 0.3859, 0.1988, 0.5674], ["O", 0.0609, 0.6304, 0.6056], ["O", 0.9799, 0.666, 0.7241], ["O", 0.4764, 0.1209, 0.9494], ["O", 0.5777, 0.0172, 0.7842], ["O", 0.4701, 0.0803, 0.5338], ["Ti", 0.0748, 0.1734, 0.8714], ["Ti", 0.8075, 0.7742, 0.7356], ["O", 0.4352, 0.3422, 0.5886], ["Zr", 0.0201, 0.4334, 0.8155], ["O", 0.921, 0.4442, 0.5821], ["Ti", 0.887, 0.5043, 0.7244], ["O", 0.1532, 0.5073, 0.8549], ["O", 0.1041, 0.1325, 0.9876], ["O", 0.6521, 0.9164, 0.8818], ["O", 0.2137, 0.3508, 0.6934], ["Ti", 0.3191, 0.8771, 0.7311], ["O", 0.5539, 0.3839, 0.6772], ["Zr", 0.0784, 0.1973, 0.6002], ["O", 0.2074, 0.773, 0.7472], ["O", 0.8363, 0.7398, 0.619]]}, "definitions": "The barrier for holes is the channel's valence edge less the insulator's, and that for electrons is the insulator's conduction edge less the channel's. By our own rule, the glass's valence edge passes over one filled level for every 20 anions, which in oxides usually puts it 0.2 to 0.7 eV under the highest, and with nitrogen can put it further. Its conduction edge passes over up to as many empty levels that are spread over fewer than ten atoms.", "run_times": ["r²SCAN and HSE06 on the channel's crystal in our DFT code (8 atoms): 44 s on 16 vCPUs (Intel Xeon).", "melt, quench and vibrations of the glass with PET-MAD, 6 runs (105 atoms): 916 to 2,461 s each on 4 vCPUs (AMD EPYC, Intel Xeon).", "r²SCAN relaxation of the glass in our DFT code, 6 runs (105 atoms): 199 to 940 s each on 16 vCPUs (AMD EPYC, Intel Xeon).", "levels of the glass in our DFT code, once with HSE06 and twice with dielectric-dependent PBE0, 6 runs (105 atoms): 274 to 733 s each on 16 vCPUs (AMD EPYC, Intel Xeon).", "melt and quench of the insulator on the channel with PET-MAD, 10 runs (224 atoms): 957 to 1,257 s each on 16 vCPUs (AMD EPYC).", "r²SCAN relaxation of the stack in our DFT code, 10 runs (224 atoms): 175 to 385 s each on 16 vCPUs (AMD EPYC, Intel Xeon)."]}